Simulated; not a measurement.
{"material": "amorphous Hf₀.₅Sr₀.₅O₁.₂₉N₀.₁₄ on GaN", "family": "amorphous insulators on GaN and silicon carbide", "design": {"channel": "GaN", "host": "Hf", "guest": "Sr", "share": 0.5, "nitrogen": 0.1}, "what": "one periodic stack of amorphous Hf₀.₅Sr₀.₅O₁.₂₉N₀.₁₄ and GaN(0001), with two interfaces", "formula": "Ga120Hf22Sr22H18N128O63", "method": "Quenched from the melt with the learned potential PET-MAD, and partly relaxed in r²SCAN with the channel's inner planes held. The barriers use this stack's line-up, HSE06 edges for the channel, and dielectric-dependent PBE0 edges for the vibrating glass. The channel is two mirrored halves, whose backs are capped with hydrogen and face each other across a gap.", "check_against_measurements": {"summary": "Barriers for holes were compared with 18 photoemission values from three groups, mostly of simple oxides on GaN. A change of insulator within one group's values was 0.63 eV off, against 1.03 eV for predicting no change, but among the metal oxides alone it was hardly better than predicting no change. Barriers for electrons failed the same check (1.6 eV off, no better than no change), and oxynitrides, the interface's own dipole and the other properties are unchecked.", "properties": {"barrier for holes": {"bar": "missed, with an error in a change of 0.63 eV, where 0.5 was allowed and predicting no change gives 1.03", "least_change_taken_as_resolved": "0.65 eV"}}, "failed": {"barrier for electrons": "an error in a change of 1.63 eV, against a bar of 0.50 and 1.60 for predicting no change"}}, "known_limit": "Against 12 measured cases on GaN and SiC, ten of this method's conduction edges were within about 0.8 eV, as often high as low. MgO's was about 3 eV too low, and that of an oxide of Al and Ti 1.5 eV too high. So a change in the barrier for electrons between insulators was no better than predicting none.", "caveats": ["By our own rule, a cell is partly crystallised if its cations' strongest Bragg peak is over half a perfect crystal's. Glassy ones have 0.15 to 0.4 of it, and some lie between.", "The hybrid's gaps of these glasses can miss those of real films by about 2 eV either way. Silica's is 9.9 eV against a measured 8.9 (Afanas'ev and Stesmans, 2000), and MgO's barriers on GaN are 2.3 eV for holes and 0.1 for electrons, against a measured 1.2 and 2.8 (Supardan and colleagues, 2019)."], "against_photoemission": "This very pair wasn't compared. In the check's HfO₂ on GaN, the barrier for holes is 0.31 eV above the median of 2 series of measurements (whose values span 1.3 eV). Nitrogen moves the valence edge, and this design may miss by another amount.", "quench_ps": 13.8, "partly_crystallised": false, "strongest_bragg_peak_of_the_cations": 0.293, "barriers_ev": {"electrons": 2.179, "holes": -0.614}, "r2scan_gap_at_one_k_point_ev": 0.5, "largest_force_left_ev_angstrom": 0.074, "structure_from_learned_potential": {"lattice_angstrom": [[9.567, 5.524, 0.0], [-9.567, 5.524, 0.0], [0.0, 0.0, 48.679]], "sites_fractional": [["Ga", 0.991, 0.4935, 0.5794], ["Ga", 0.1666, 0.8321, 0.5693], ["Ga", 0.9902, 0.9982, 0.5772], ["Ga", 0.1602, 0.3254, 0.5811], ["Ga", 0.3378, 0.6673, 0.578], ["Ga", 0.3302, 0.1648, 0.578], ["Ga", 0.4988, 0.4998, 0.5673], ["Ga", 0.6637, 0.8246, 0.5752], ["Ga", 0.5149, 0.0037, 0.5778], ["Ga", 0.6628, 0.3409, 0.5767], ["Ga", 0.838, 0.6661, 0.5772], ["Ga", 0.7965, 0.14, 0.5753], ["N", 0.1638, 0.6603, 0.5652], ["N", 0.3385, 0.9985, 0.5649], ["N", 0.1617, 0.1626, 0.5645], ["N", 0.3266, 0.4953, 0.5643], ["N", 0.4986, 0.8305, 0.5625], ["N", 0.4931, 0.3298, 0.5621], ["N", 0.6711, 0.6617, 0.5614], ["N", 0.8251, 0.993, 0.5618], ["N", 0.6579, 0.1764, 0.5607], ["N", 0.834, 0.5007, 0.5631], ["N", 0.0004, 0.8355, 0.5629], ["N", 0.9865, 0.3204, 0.5671], ["Ga", 0.1659, 0.6634, 0.5231], ["Ga", 0.3369, 0.0022, 0.5231], ["Ga", 0.166, 0.1666, 0.5241], ["Ga", 0.3295, 0.4989, 0.5227], ["Ga", 0.4999, 0.8334, 0.523], ["Ga", 0.4999, 0.3306, 0.522], ["Ga", 0.6694, 0.6682, 0.5215], ["Ga", 0.8328, 0.9998, 0.5223], ["Ga", 0.6661, 0.1682, 0.5219], ["Ga", 0.8335, 0.4997, 0.5234], ["Ga", 0.9982, 0.8339, 0.5223], ["Ga", 0.9979, 0.331, 0.525], ["N", 0.0, 0.5, 0.5099], ["N", 0.1667, 0.8333, 0.5099], ["N", 0.0, 0.0, 0.5099], ["N", 0.1667, 0.3333, 0.5099], ["N", 0.3333, 0.6667, 0.5099], ["N", 0.3333, 0.1667, 0.5099], ["N", 0.5, 0.5, 0.5099], ["N", 0.6667, 0.8333, 0.5099], ["N", 0.5, 0.0, 0.5099], ["N", 0.6667, 0.3333, 0.5099], ["N", 0.8333, 0.6667, 0.5099], ["N", 0.8333, 0.1667, 0.5099], ["Ga", 0.0, 0.5, 0.4697], ["Ga", 0.1667, 0.8333, 0.4697], ["Ga", 0.0, 0.0, 0.4697], ["Ga", 0.1667, 0.3333, 0.4697], ["Ga", 0.3333, 0.6667, 0.4697], ["Ga", 0.3333, 0.1667, 0.4697], ["Ga", 0.5, 0.5, 0.4697], ["Ga", 0.6667, 0.8333, 0.4697], ["Ga", 0.5, 0.0, 0.4697], ["Ga", 0.6667, 0.3333, 0.4697], ["Ga", 0.8333, 0.6667, 0.4697], ["Ga", 0.8333, 0.1667, 0.4697], ["N", 0.1667, 0.6667, 0.4565], ["N", 0.3333, 1.0, 0.4565], ["N", 0.1667, 0.1667, 0.4565], ["N", 0.3333, 0.5, 0.4565], ["N", 0.5, 0.8333, 0.4565], ["N", 0.5, 0.3333, 0.4565], ["N", 0.6667, 0.6667, 0.4565], ["N", 0.8333, 1.0, 0.4565], ["N", 0.6667, 0.1667, 0.4565], ["N", 0.8333, 0.5, 0.4565], ["N", 0.0, 0.8333, 0.4565], ["N", 1.0, 0.3333, 0.4565], ["Ga", 0.1667, 0.6667, 0.4163], ["Ga", 0.3333, 1.0, 0.4163], ["Ga", 0.1667, 0.1667, 0.4163], ["Ga", 0.3333, 0.5, 0.4163], ["Ga", 0.5, 0.8333, 0.4163], ["Ga", 0.5, 0.3333, 0.4163], ["Ga", 0.6667, 0.6667, 0.4163], ["Ga", 0.8333, 1.0, 0.4163], ["Ga", 0.6667, 0.1667, 0.4163], ["Ga", 0.8333, 0.5, 0.4163], ["Ga", 0.0, 0.8333, 0.4163], ["Ga", 1.0, 0.3333, 0.4163], ["N", 0.0, 0.5, 0.4032], ["N", 0.1667, 0.8333, 0.4032], ["N", 0.0, 0.0, 0.4032], ["N", 0.1667, 0.3333, 0.4032], ["N", 0.3333, 0.6667, 0.4032], ["N", 0.3333, 0.1667, 0.4032], ["N", 0.5, 0.5, 0.4032], ["N", 0.6667, 0.8333, 0.4032], ["N", 0.5, 0.0, 0.4032], ["N", 0.6667, 0.3333, 0.4032], ["N", 0.8333, 0.6667, 0.4032], ["N", 0.8333, 0.1667, 0.4032], ["Ga", 0.0, 0.5, 0.363], ["Ga", 0.1667, 0.8333, 0.363], ["Ga", 0.0, 0.0, 0.363], ["Ga", 0.1667, 0.3333, 0.363], ["Ga", 0.3333, 0.6667, 0.363], ["Ga", 0.3333, 0.1667, 0.363], ["Ga", 0.5, 0.5, 0.363], ["Ga", 0.6667, 0.8333, 0.363], ["Ga", 0.5, 0.0, 0.363], ["Ga", 0.6667, 0.3333, 0.363], ["Ga", 0.8333, 0.6667, 0.363], ["Ga", 0.8333, 0.1667, 0.363], ["N", 0.1667, 0.6667, 0.3498], ["N", 0.3333, 1.0, 0.3498], ["N", 0.1667, 0.1667, 0.3498], ["N", 0.3333, 0.5, 0.3498], ["N", 0.5, 0.8333, 0.3498], ["N", 0.5, 0.3333, 0.3498], ["N", 0.6667, 0.6667, 0.3498], ["N", 0.8333, 1.0, 0.3498], ["N", 0.6667, 0.1667, 0.3498], ["N", 0.8333, 0.5, 0.3498], ["N", 0.0, 0.8333, 0.3498], ["N", 1.0, 0.3333, 0.3498], ["H", 0.3333, 1.0, 0.3289], ["H", 0.1667, 0.1667, 0.3289], ["H", 0.3333, 0.5, 0.3289], ["H", 0.5, 0.8333, 0.3289], ["H", 0.6667, 0.6667, 0.3289], ["H", 0.6667, 0.1667, 0.3289], ["H", 0.8333, 0.5, 0.3289], ["H", 0.0, 0.8333, 0.3289], ["H", 1.0, 0.3333, 0.3289], ["Ga", 0.0044, 0.4975, 1.0], ["Ga", 0.1661, 0.8323, 0.9999], ["Ga", 0.0018, 0.0022, 0.9993], ["Ga", 0.1771, 0.3363, 0.9992], ["Ga", 0.333, 0.6728, 0.0042], ["Ga", 0.3356, 0.1611, 0.9998], ["Ga", 0.5056, 0.4999, 0.9999], ["Ga", 0.6635, 0.8246, 0.9997], ["Ga", 0.4998, 0.9977, 0.0005], ["Ga", 0.6676, 0.3341, 0.0107], ["Ga", 0.8381, 0.6718, 0.0005], ["Ga", 0.8316, 0.1612, 0.9976], ["N", 0.1625, 0.6654, 0.0148], ["N", 0.334, 0.9962, 0.014], ["N", 0.1715, 0.168, 0.0125], ["N", 0.34, 0.5042, 0.0132], ["N", 0.5045, 0.836, 0.0143], ["N", 0.4986, 0.3324, 0.014], ["N", 0.6688, 0.6626, 0.014], ["N", 0.8306, 0.9959, 0.012], ["N", 0.6683, 0.1659, 0.0135], ["N", 0.8374, 0.5019, 0.0129], ["N", 0.0022, 0.8363, 0.0137], ["N", 0.0025, 0.3278, 0.0117], ["Ga", 0.1659, 0.6672, 0.0542], ["Ga", 0.3331, 0.9991, 0.0535], ["Ga", 0.1668, 0.1665, 0.0529], ["Ga", 0.3339, 0.5, 0.0535], ["Ga", 0.5015, 0.8341, 0.054], ["Ga", 0.4965, 0.3332, 0.0547], ["Ga", 0.6669, 0.6665, 0.0536], ["Ga", 0.8332, 0.9992, 0.0526], ["Ga", 0.6671, 0.1631, 0.0544], ["Ga", 0.8373, 0.5038, 0.0544], ["Ga", 0.0011, 0.8347, 0.0534], ["Ga", 0.0004, 0.332, 0.0525], ["N", 0.0, 0.5, 0.0665], ["N", 0.1667, 0.8333, 0.0665], ["N", 0.0, 0.0, 0.0665], ["N", 0.1667, 0.3333, 0.0665], ["N", 0.3333, 0.6667, 0.0665], ["N", 0.3333, 0.1667, 0.0665], ["N", 0.5, 0.5, 0.0665], ["N", 0.6667, 0.8333, 0.0665], ["N", 0.5, 0.0, 0.0665], ["N", 0.6667, 0.3333, 0.0665], ["N", 0.8333, 0.6667, 0.0665], ["N", 0.8333, 0.1667, 0.0665], ["Ga", 0.0, 0.5, 0.1067], ["Ga", 0.1667, 0.8333, 0.1067], ["Ga", 0.0, 0.0, 0.1067], ["Ga", 0.1667, 0.3333, 0.1067], ["Ga", 0.3333, 0.6667, 0.1067], ["Ga", 0.3333, 0.1667, 0.1067], ["Ga", 0.5, 0.5, 0.1067], ["Ga", 0.6667, 0.8333, 0.1067], ["Ga", 0.5, 0.0, 0.1067], ["Ga", 0.6667, 0.3333, 0.1067], ["Ga", 0.8333, 0.6667, 0.1067], ["Ga", 0.8333, 0.1667, 0.1067], ["N", 0.1667, 0.6667, 0.1199], ["N", 0.3333, 1.0, 0.1199], ["N", 0.1667, 0.1667, 0.1199], ["N", 0.3333, 0.5, 0.1199], ["N", 0.5, 0.8333, 0.1199], ["N", 0.5, 0.3333, 0.1199], ["N", 0.6667, 0.6667, 0.1199], ["N", 0.8333, 1.0, 0.1199], ["N", 0.6667, 0.1667, 0.1199], ["N", 0.8333, 0.5, 0.1199], ["N", 0.0, 0.8333, 0.1199], ["N", 1.0, 0.3333, 0.1199], ["Ga", 0.1667, 0.6667, 0.1601], ["Ga", 0.3333, 1.0, 0.1601], ["Ga", 0.1667, 0.1667, 0.1601], ["Ga", 0.3333, 0.5, 0.1601], ["Ga", 0.5, 0.8333, 0.1601], ["Ga", 0.5, 0.3333, 0.1601], ["Ga", 0.6667, 0.6667, 0.1601], ["Ga", 0.8333, 1.0, 0.1601], ["Ga", 0.6667, 0.1667, 0.1601], ["Ga", 0.8333, 0.5, 0.1601], ["Ga", 0.0, 0.8333, 0.1601], ["Ga", 1.0, 0.3333, 0.1601], ["N", 0.0, 0.5, 0.1732], ["N", 0.1667, 0.8333, 0.1732], ["N", 0.0, 0.0, 0.1732], ["N", 0.1667, 0.3333, 0.1732], ["N", 0.3333, 0.6667, 0.1732], ["N", 0.3333, 0.1667, 0.1732], ["N", 0.5, 0.5, 0.1732], ["N", 0.6667, 0.8333, 0.1732], ["N", 0.5, 0.0, 0.1732], ["N", 0.6667, 0.3333, 0.1732], ["N", 0.8333, 0.6667, 0.1732], ["N", 0.8333, 0.1667, 0.1732], ["Ga", 0.0, 0.5, 0.2134], ["Ga", 0.1667, 0.8333, 0.2134], ["Ga", 0.0, 0.0, 0.2134], ["Ga", 0.1667, 0.3333, 0.2134], ["Ga", 0.3333, 0.6667, 0.2134], ["Ga", 0.3333, 0.1667, 0.2134], ["Ga", 0.5, 0.5, 0.2134], ["Ga", 0.6667, 0.8333, 0.2134], ["Ga", 0.5, 0.0, 0.2134], ["Ga", 0.6667, 0.3333, 0.2134], ["Ga", 0.8333, 0.6667, 0.2134], ["Ga", 0.8333, 0.1667, 0.2134], ["N", 0.1667, 0.6667, 0.2266], ["N", 0.3333, 1.0, 0.2266], ["N", 0.1667, 0.1667, 0.2266], ["N", 0.3333, 0.5, 0.2266], ["N", 0.5, 0.8333, 0.2266], ["N", 0.5, 0.3333, 0.2266], ["N", 0.6667, 0.6667, 0.2266], ["N", 0.8333, 1.0, 0.2266], ["N", 0.6667, 0.1667, 0.2266], ["N", 0.8333, 0.5, 0.2266], ["N", 0.0, 0.8333, 0.2266], ["N", 1.0, 0.3333, 0.2266], ["H", 0.3333, 1.0, 0.2475], ["H", 0.1667, 0.1667, 0.2475], ["H", 0.3333, 0.5, 0.2475], ["H", 0.5, 0.8333, 0.2475], ["H", 0.6667, 0.6667, 0.2475], ["H", 0.6667, 0.1667, 0.2475], ["H", 0.8333, 0.5, 0.2475], ["H", 0.0, 0.8333, 0.2475], ["H", 1.0, 0.3333, 0.2475], ["O", 0.3195, 0.6839, 0.9663], ["O", 0.7078, 0.3454, 0.8656], ["O", 0.7838, 0.8736, 0.8231], ["O", 0.0103, 0.0105, 0.9616], ["O", 0.4325, 0.0169, 0.8593], ["Hf", 0.9837, 0.4759, 0.7612], ["O", 0.3673, 0.6834, 0.6151], ["O", 0.1636, 0.3237, 0.6187], ["N", 0.9726, 0.6716, 0.7495], ["O", 0.5123, 0.6506, 0.9157], ["O", 0.0561, 0.3581, 0.7833], ["Sr", 0.29, 0.133, 0.7153], ["Sr", 0.9778, 0.9175, 0.7905], ["Hf", 0.7563, 0.5882, 0.7561], ["O", 0.9389, 0.6208, 0.8599], ["Hf", 0.1451, 0.6603, 0.9388], ["Hf", 0.8451, 0.4943, 0.8916], ["O", 0.9755, 0.4944, 0.6176], ["O", 0.6238, 0.7717, 0.9633], ["O", 0.5753, 0.4855, 0.7821], ["Sr", 0.4674, 0.9069, 0.7035], ["N", 0.9839, 0.3495, 0.7295], ["O", 0.6483, 0.1748, 0.7944], ["Hf", 0.1818, 0.7928, 0.7523], ["O", 0.4604, 0.2615, 0.8324], ["Sr", 0.3355, 0.6434, 0.8767], ["Sr", 0.8549, 0.0144, 0.6989], ["O", 0.4094, 0.3093, 0.883], ["O", 0.7497, 0.7636, 0.7681], ["Hf", 0.8095, 0.8033, 0.6391], ["O", 0.5697, 0.5998, 0.8457], ["O", 0.8305, 0.8189, 0.9153], ["N", 0.1625, 0.8321, 0.9613], ["O", 0.7055, 0.6062, 0.7188], ["O", 0.9522, 0.2422, 0.6763], ["Hf", 0.0099, 0.8631, 0.9386], ["O", 0.0756, 0.127, 0.7209], ["O", 0.677, 0.1892, 0.7136], ["O", 0.8314, 0.6564, 0.8083], ["N", 0.649, 0.0455, 0.6087], ["O", 0.6523, 0.3824, 0.6134], ["Sr", 0.6415, 0.9405, 0.933], ["Hf", 0.0449, 0.7033, 0.823], ["Hf", 0.3645, 0.3202, 0.7763], ["O", 0.2199, 0.7136, 0.8398], ["O", 0.327, 0.4081, 0.8095], ["Hf", 0.0387, 0.2192, 0.7531], ["O", 0.9579, 0.538, 0.6762], ["O", 0.2162, 0.531, 0.9204], ["O", 0.2392, 0.4091, 0.8597], ["N", 0.6722, 0.8464, 0.6637], ["O", 0.841, 0.6922, 0.9627], ["O", 0.989, 0.5257, 0.8027], ["Hf", 0.6076, 0.175, 0.7554], ["O", 0.7001, 0.4983, 0.916], ["Sr", 0.5142, 0.1509, 0.6416], ["Sr", 0.4142, 0.0148, 0.81], ["Sr", 0.1922, 0.6599, 0.6463], ["O", 0.1964, 0.6257, 0.7551], ["Sr", 0.7259, 0.397, 0.8145], ["O", 0.7478, 0.308, 0.6579], ["Sr", 0.9576, 0.7302, 0.6987], ["O", 0.0086, 0.4967, 0.9625], ["Sr", 0.6812, 0.2872, 0.945], ["O", 0.3201, 0.8201, 0.9162], ["O", 0.0102, 0.6819, 0.9146], ["O", 0.4337, 0.1938, 0.7598], ["O", 0.8673, 0.3561, 0.9114], ["Sr", 0.012, 0.3, 0.9354], ["Hf", 0.5433, 0.8574, 0.6335], ["O", 0.4938, 0.1441, 0.9136], ["Sr", 0.909, 0.2474, 0.6303], ["Hf", 0.6559, 0.6912, 0.8071], ["Hf", 0.6416, 0.8841, 0.7597], ["O", 0.0599, 0.8865, 0.8393], ["O", 0.5065, 0.0006, 0.9627], ["Hf", 0.4094, 0.4056, 0.847], ["O", 0.4121, 0.5728, 0.6786], ["N", 0.5073, 0.9599, 0.7548], ["Hf", 0.3491, 0.9882, 0.9393], ["O", 0.8038, 0.1548, 0.9604], ["O", 0.2243, 0.3657, 0.9615], ["Sr", 0.4276, 0.4312, 0.6379], ["O", 0.767, 0.4023, 0.7594], ["O", 0.5241, 0.7506, 0.7912], ["N", 0.4102, 0.8969, 0.6546], ["O", 0.5101, 0.4925, 0.9608], ["Sr", 0.1451, 0.1052, 0.6429], ["O", 0.9588, 0.9039, 0.6686], ["O", 0.622, 0.8155, 0.721], ["Sr", 0.8376, 0.7843, 0.862], ["Hf", 0.6811, 0.6485, 0.9355], ["Sr", 0.3148, 0.2538, 0.9269], ["Hf", 0.8596, 0.3329, 0.6949], ["Sr", 0.2748, 0.5961, 0.7989], ["O", 0.3236, 0.2609, 0.6741], ["Hf", 0.5104, 0.2067, 0.8722], ["O", 0.1496, 0.1636, 0.784], ["O", 0.3752, 0.1582, 0.9636], ["O", 0.2243, 0.8872, 0.7162], ["Sr", 0.1989, 0.8693, 0.8759], ["Sr", 0.2069, 0.3773, 0.6982], ["O", 0.6508, 0.7669, 0.6107], ["Hf", 0.3719, 0.5649, 0.9466], ["O", 0.8426, 0.0518, 0.7597], ["O", 0.1826, 0.9997, 0.9171], ["N", 0.7116, 0.6039, 0.6606], ["O", 0.8728, 0.6811, 0.6146], ["Hf", 0.6074, 0.6717, 0.6894], ["O", 0.2865, 0.3616, 0.745], ["O", 0.3454, 0.1751, 0.6147], ["Hf", 0.806, 0.5014, 0.6411], ["O", 0.9456, 0.9787, 0.6137], ["O", 0.1756, 0.8508, 0.7911], ["Sr", 0.0754, 0.2561, 0.8231]]}, "structure_after_r2scan": {"lattice_angstrom": [[9.567, 5.524, 0.0], [-9.567, 5.524, 0.0], [0.0, 0.0, 48.679]], "sites_fractional": [["Ga", 0.9917, 0.4948, 0.5795], ["Ga", 0.167, 0.8328, 0.5707], ["Ga", 0.9913, 0.9998, 0.5772], ["Ga", 0.1603, 0.3269, 0.5808], ["Ga", 0.339, 0.6683, 0.5779], ["Ga", 0.3301, 0.1662, 0.5779], ["Ga", 0.5004, 0.501, 0.5682], ["Ga", 0.6648, 0.8265, 0.5752], ["Ga", 0.5154, 0.0058, 0.5779], ["Ga", 0.6636, 0.3427, 0.5769], ["Ga", 0.8385, 0.6672, 0.5776], ["Ga", 0.7965, 0.1404, 0.5758], ["N", 0.1649, 0.6616, 0.565], ["N", 0.3386, 0.9993, 0.5649], ["N", 0.1621, 0.1641, 0.5641], ["N", 0.328, 0.4964, 0.564], ["N", 0.4996, 0.832, 0.5624], ["N", 0.494, 0.331, 0.562], ["N", 0.6719, 0.663, 0.5615], ["N", 0.8258, 0.9943, 0.5616], ["N", 0.659, 0.1783, 0.5606], ["N", 0.8349, 0.5025, 0.5631], ["N", 0.0014, 0.8366, 0.563], ["N", 0.9866, 0.3215, 0.5668], ["Ga", 0.1659, 0.6639, 0.5235], ["Ga", 0.3366, 0.0019, 0.5235], ["Ga", 0.1659, 0.1669, 0.5242], ["Ga", 0.3298, 0.4989, 0.5231], ["Ga", 0.5, 0.8337, 0.5232], ["Ga", 0.4999, 0.331, 0.5223], ["Ga", 0.6695, 0.6681, 0.5219], ["Ga", 0.8329, 1.0, 0.5226], ["Ga", 0.6663, 0.1686, 0.5222], ["Ga", 0.8336, 0.5, 0.5236], ["Ga", 0.9986, 0.8341, 0.5228], ["Ga", 0.9975, 0.3309, 0.5253], ["N", 0.0, 0.5, 0.5099], ["N", 0.1667, 0.8333, 0.5099], ["N", 0.0, 0.0, 0.5099], ["N", 0.1667, 0.3333, 0.5099], ["N", 0.3333, 0.6667, 0.5099], ["N", 0.3333, 0.1667, 0.5099], ["N", 0.5, 0.5, 0.5099], ["N", 0.6667, 0.8333, 0.5099], ["N", 0.5, 0.0, 0.5099], ["N", 0.6667, 0.3333, 0.5099], ["N", 0.8333, 0.6667, 0.5099], ["N", 0.8333, 0.1667, 0.5099], ["Ga", 0.0, 0.5, 0.4697], ["Ga", 0.1667, 0.8333, 0.4697], ["Ga", 0.0, 0.0, 0.4697], ["Ga", 0.1667, 0.3333, 0.4697], ["Ga", 0.3333, 0.6667, 0.4697], ["Ga", 0.3333, 0.1667, 0.4697], ["Ga", 0.5, 0.5, 0.4697], ["Ga", 0.6667, 0.8333, 0.4697], ["Ga", 0.5, 0.0, 0.4697], ["Ga", 0.6667, 0.3333, 0.4697], ["Ga", 0.8333, 0.6667, 0.4697], ["Ga", 0.8333, 0.1667, 0.4697], ["N", 0.1667, 0.6667, 0.4565], ["N", 0.3333, 1.0, 0.4565], ["N", 0.1667, 0.1667, 0.4565], ["N", 0.3333, 0.5, 0.4565], ["N", 0.5, 0.8333, 0.4565], ["N", 0.5, 0.3333, 0.4565], ["N", 0.6667, 0.6667, 0.4565], ["N", 0.8333, 1.0, 0.4565], ["N", 0.6667, 0.1667, 0.4565], ["N", 0.8333, 0.5, 0.4565], ["N", 0.0, 0.8333, 0.4565], ["N", 1.0, 0.3333, 0.4565], ["Ga", 0.1667, 0.6667, 0.4163], ["Ga", 0.3333, 1.0, 0.4163], ["Ga", 0.1667, 0.1667, 0.4163], ["Ga", 0.3333, 0.5, 0.4163], ["Ga", 0.5, 0.8333, 0.4163], ["Ga", 0.5, 0.3333, 0.4163], ["Ga", 0.6667, 0.6667, 0.4163], ["Ga", 0.8333, 1.0, 0.4163], ["Ga", 0.6667, 0.1667, 0.4163], ["Ga", 0.8333, 0.5, 0.4163], ["Ga", 0.0, 0.8333, 0.4163], ["Ga", 1.0, 0.3333, 0.4163], ["N", 0.0, 0.5, 0.4032], ["N", 0.1667, 0.8333, 0.4032], ["N", 0.0, 0.0, 0.4032], ["N", 0.1667, 0.3333, 0.4032], ["N", 0.3333, 0.6667, 0.4032], ["N", 0.3333, 0.1667, 0.4032], ["N", 0.5, 0.5, 0.4032], ["N", 0.6667, 0.8333, 0.4032], ["N", 0.5, 0.0, 0.4032], ["N", 0.6667, 0.3333, 0.4032], ["N", 0.8333, 0.6667, 0.4032], ["N", 0.8333, 0.1667, 0.4032], ["Ga", 0.0, 0.5, 0.363], ["Ga", 0.1667, 0.8333, 0.363], ["Ga", 0.0, 0.0, 0.363], ["Ga", 0.1667, 0.3333, 0.363], ["Ga", 0.3333, 0.6667, 0.363], ["Ga", 0.3333, 0.1667, 0.363], ["Ga", 0.5, 0.5, 0.363], ["Ga", 0.6667, 0.8333, 0.363], ["Ga", 0.5, 0.0, 0.363], ["Ga", 0.6667, 0.3333, 0.363], ["Ga", 0.8333, 0.6667, 0.363], ["Ga", 0.8333, 0.1667, 0.363], ["N", 0.1667, 0.6667, 0.3498], ["N", 0.3333, 1.0, 0.3498], ["N", 0.1667, 0.1667, 0.3498], ["N", 0.3333, 0.5, 0.3498], ["N", 0.5, 0.8333, 0.3498], ["N", 0.5, 0.3333, 0.3498], ["N", 0.6667, 0.6667, 0.3498], ["N", 0.8333, 1.0, 0.3498], ["N", 0.6667, 0.1667, 0.3498], ["N", 0.8333, 0.5, 0.3498], ["N", 0.0, 0.8333, 0.3498], ["N", 1.0, 0.3333, 0.3498], ["H", 0.3333, 1.0, 0.3289], ["H", 0.1667, 0.1667, 0.3289], ["H", 0.3333, 0.5, 0.3289], ["H", 0.5, 0.8333, 0.3289], ["H", 0.6667, 0.6667, 0.3289], ["H", 0.6667, 0.1667, 0.3289], ["H", 0.8333, 0.5, 0.3289], ["H", 0.0, 0.8333, 0.3289], ["H", 1.0, 0.3333, 0.3289], ["Ga", 0.0056, 0.4997, 0.9995], ["Ga", 0.167, 0.8346, 0.9993], ["Ga", 0.0024, 0.0039, 0.9989], ["Ga", 0.1783, 0.3381, 0.9988], ["Ga", 0.3335, 0.6752, 0.0038], ["Ga", 0.3365, 0.163, 0.9995], ["Ga", 0.5066, 0.5021, 0.9994], ["Ga", 0.664, 0.8267, 0.9993], ["Ga", 0.5004, 0.9995, 0.9998], ["Ga", 0.6677, 0.3354, 0.0102], ["Ga", 0.8387, 0.6743, 1.0], ["Ga", 0.8326, 0.1634, 0.9971], ["N", 0.1633, 0.6673, 0.0146], ["N", 0.3354, 0.9984, 0.0139], ["N", 0.1724, 0.1697, 0.0124], ["N", 0.341, 0.5065, 0.0131], ["N", 0.5051, 0.8381, 0.0142], ["N", 0.4994, 0.3346, 0.014], ["N", 0.6696, 0.6646, 0.0138], ["N", 0.8315, 0.998, 0.0119], ["N", 0.6691, 0.1676, 0.0133], ["N", 0.8379, 0.5036, 0.0127], ["N", 0.0029, 0.8382, 0.0135], ["N", 0.0038, 0.3299, 0.0116], ["Ga", 0.1659, 0.6675, 0.0539], ["Ga", 0.3331, 0.9991, 0.0532], ["Ga", 0.1669, 0.1667, 0.0526], ["Ga", 0.3341, 0.5004, 0.0532], ["Ga", 0.5016, 0.8345, 0.0537], ["Ga", 0.4965, 0.3334, 0.0544], ["Ga", 0.667, 0.6667, 0.0533], ["Ga", 0.8332, 0.9994, 0.0523], ["Ga", 0.667, 0.1633, 0.054], ["Ga", 0.8374, 0.5042, 0.054], ["Ga", 0.0012, 0.8349, 0.053], ["Ga", 0.0006, 0.3322, 0.0522], ["N", 0.0, 0.5, 0.0665], ["N", 0.1667, 0.8333, 0.0665], ["N", 0.0, 0.0, 0.0665], ["N", 0.1667, 0.3333, 0.0665], ["N", 0.3333, 0.6667, 0.0665], ["N", 0.3333, 0.1667, 0.0665], ["N", 0.5, 0.5, 0.0665], ["N", 0.6667, 0.8333, 0.0665], ["N", 0.5, 0.0, 0.0665], ["N", 0.6667, 0.3333, 0.0665], ["N", 0.8333, 0.6667, 0.0665], ["N", 0.8333, 0.1667, 0.0665], ["Ga", 0.0, 0.5, 0.1067], ["Ga", 0.1667, 0.8333, 0.1067], ["Ga", 0.0, 0.0, 0.1067], ["Ga", 0.1667, 0.3333, 0.1067], ["Ga", 0.3333, 0.6667, 0.1067], ["Ga", 0.3333, 0.1667, 0.1067], ["Ga", 0.5, 0.5, 0.1067], ["Ga", 0.6667, 0.8333, 0.1067], ["Ga", 0.5, 0.0, 0.1067], ["Ga", 0.6667, 0.3333, 0.1067], ["Ga", 0.8333, 0.6667, 0.1067], ["Ga", 0.8333, 0.1667, 0.1067], ["N", 0.1667, 0.6667, 0.1199], ["N", 0.3333, 1.0, 0.1199], ["N", 0.1667, 0.1667, 0.1199], ["N", 0.3333, 0.5, 0.1199], ["N", 0.5, 0.8333, 0.1199], ["N", 0.5, 0.3333, 0.1199], ["N", 0.6667, 0.6667, 0.1199], ["N", 0.8333, 1.0, 0.1199], ["N", 0.6667, 0.1667, 0.1199], ["N", 0.8333, 0.5, 0.1199], ["N", 0.0, 0.8333, 0.1199], ["N", 1.0, 0.3333, 0.1199], ["Ga", 0.1667, 0.6667, 0.1601], ["Ga", 0.3333, 1.0, 0.1601], ["Ga", 0.1667, 0.1667, 0.1601], ["Ga", 0.3333, 0.5, 0.1601], ["Ga", 0.5, 0.8333, 0.1601], ["Ga", 0.5, 0.3333, 0.1601], ["Ga", 0.6667, 0.6667, 0.1601], ["Ga", 0.8333, 1.0, 0.1601], ["Ga", 0.6667, 0.1667, 0.1601], ["Ga", 0.8333, 0.5, 0.1601], ["Ga", 0.0, 0.8333, 0.1601], ["Ga", 1.0, 0.3333, 0.1601], ["N", 0.0, 0.5, 0.1732], ["N", 0.1667, 0.8333, 0.1732], ["N", 0.0, 0.0, 0.1732], ["N", 0.1667, 0.3333, 0.1732], ["N", 0.3333, 0.6667, 0.1732], ["N", 0.3333, 0.1667, 0.1732], ["N", 0.5, 0.5, 0.1732], ["N", 0.6667, 0.8333, 0.1732], ["N", 0.5, 0.0, 0.1732], ["N", 0.6667, 0.3333, 0.1732], ["N", 0.8333, 0.6667, 0.1732], ["N", 0.8333, 0.1667, 0.1732], ["Ga", 0.0, 0.5, 0.2134], ["Ga", 0.1667, 0.8333, 0.2134], ["Ga", 0.0, 0.0, 0.2134], ["Ga", 0.1667, 0.3333, 0.2134], ["Ga", 0.3333, 0.6667, 0.2134], ["Ga", 0.3333, 0.1667, 0.2134], ["Ga", 0.5, 0.5, 0.2134], ["Ga", 0.6667, 0.8333, 0.2134], ["Ga", 0.5, 0.0, 0.2134], ["Ga", 0.6667, 0.3333, 0.2134], ["Ga", 0.8333, 0.6667, 0.2134], ["Ga", 0.8333, 0.1667, 0.2134], ["N", 0.1667, 0.6667, 0.2266], ["N", 0.3333, 1.0, 0.2266], ["N", 0.1667, 0.1667, 0.2266], ["N", 0.3333, 0.5, 0.2266], ["N", 0.5, 0.8333, 0.2266], ["N", 0.5, 0.3333, 0.2266], ["N", 0.6667, 0.6667, 0.2266], ["N", 0.8333, 1.0, 0.2266], ["N", 0.6667, 0.1667, 0.2266], ["N", 0.8333, 0.5, 0.2266], ["N", 0.0, 0.8333, 0.2266], ["N", 1.0, 0.3333, 0.2266], ["H", 0.3333, 1.0, 0.2475], ["H", 0.1667, 0.1667, 0.2475], ["H", 0.3333, 0.5, 0.2475], ["H", 0.5, 0.8333, 0.2475], ["H", 0.6667, 0.6667, 0.2475], ["H", 0.6667, 0.1667, 0.2475], ["H", 0.8333, 0.5, 0.2475], ["H", 0.0, 0.8333, 0.2475], ["H", 1.0, 0.3333, 0.2475], ["O", 0.3201, 0.6885, 0.9663], ["O", 0.7165, 0.3524, 0.8655], ["O", 0.7905, 0.8897, 0.8232], ["O", 0.01, 0.0132, 0.9615], ["O", 0.4454, 0.0283, 0.8579], ["Hf", 0.9871, 0.4874, 0.7609], ["O", 0.371, 0.6822, 0.6147], ["O", 0.1634, 0.3286, 0.6181], ["N", 0.979, 0.6911, 0.7501], ["O", 0.5133, 0.6542, 0.9157], ["O", 0.0536, 0.3638, 0.7828], ["Sr", 0.2944, 0.1447, 0.7152], ["Sr", 0.9871, 0.9243, 0.7906], ["Hf", 0.7612, 0.6032, 0.7558], ["O", 0.9471, 0.6286, 0.8597], ["Hf", 0.1463, 0.665, 0.9383], ["Hf", 0.8506, 0.5028, 0.891], ["O", 0.9769, 0.4962, 0.6172], ["O", 0.6235, 0.7758, 0.9631], ["O", 0.5763, 0.5026, 0.7818], ["Sr", 0.4715, 0.9235, 0.7026], ["N", 0.9896, 0.3641, 0.7288], ["O", 0.653, 0.184, 0.7941], ["Hf", 0.191, 0.806, 0.7527], ["O", 0.4793, 0.2878, 0.8325], ["Sr", 0.3374, 0.6501, 0.8765], ["Sr", 0.8558, 0.0218, 0.6993], ["O", 0.4036, 0.3096, 0.8817], ["O", 0.7505, 0.7781, 0.7682], ["Hf", 0.8122, 0.8095, 0.6392], ["O", 0.5651, 0.6137, 0.8452], ["O", 0.8316, 0.8236, 0.9149], ["N", 0.1641, 0.8368, 0.9609], ["O", 0.7147, 0.6261, 0.7184], ["O", 0.9552, 0.2515, 0.6763], ["Hf", 0.0121, 0.8678, 0.938], ["O", 0.0817, 0.1445, 0.7194], ["O", 0.6803, 0.1948, 0.7133], ["O", 0.8336, 0.6702, 0.8089], ["N", 0.6517, 0.0493, 0.608], ["O", 0.6543, 0.3891, 0.6129], ["Sr", 0.6422, 0.943, 0.9322], ["Hf", 0.0556, 0.7142, 0.8229], ["Hf", 0.3699, 0.3305, 0.7755], ["O", 0.2319, 0.7268, 0.8396], ["O", 0.3226, 0.4067, 0.8096], ["Hf", 0.0386, 0.2274, 0.7524], ["O", 0.9574, 0.5455, 0.6752], ["O", 0.2189, 0.536, 0.9205], ["O", 0.2375, 0.4182, 0.8592], ["N", 0.6756, 0.8544, 0.6633], ["O", 0.8409, 0.6949, 0.9625], ["O", 0.9944, 0.5375, 0.8027], ["Hf", 0.6104, 0.1849, 0.7553], ["O", 0.7019, 0.5036, 0.9153], ["Sr", 0.5105, 0.1574, 0.6425], ["Sr", 0.4493, 0.9699, 0.8094], ["Sr", 0.2002, 0.6537, 0.6476], ["O", 0.1996, 0.6356, 0.755], ["Sr", 0.729, 0.4079, 0.8139], ["O", 0.7477, 0.3135, 0.6577], ["Sr", 0.9685, 0.7433, 0.6985], ["O", 0.0102, 0.5005, 0.9622], ["Sr", 0.685, 0.2924, 0.9434], ["O", 0.3221, 0.8258, 0.9159], ["O", 0.0126, 0.6898, 0.9146], ["O", 0.4446, 0.2149, 0.757], ["O", 0.8772, 0.3668, 0.9108], ["Sr", 0.0156, 0.3033, 0.9347], ["Hf", 0.545, 0.8615, 0.6332], ["O", 0.492, 0.1511, 0.9128], ["Sr", 0.9069, 0.2506, 0.6307], ["Hf", 0.6596, 0.7074, 0.8069], ["Hf", 0.6416, 0.8934, 0.7584], ["O", 0.0651, 0.8952, 0.8391], ["O", 0.5087, 0.0046, 0.9622], ["Hf", 0.4103, 0.4166, 0.8467], ["O", 0.4124, 0.582, 0.6768], ["N", 0.505, 0.9687, 0.7544], ["Hf", 0.3522, 0.995, 0.9385], ["O", 0.8063, 0.1596, 0.96], ["O", 0.2263, 0.3696, 0.9615], ["Sr", 0.4335, 0.4402, 0.638], ["O", 0.7708, 0.4167, 0.7587], ["O", 0.5259, 0.7722, 0.7926], ["N", 0.4085, 0.9, 0.6528], ["O", 0.5124, 0.4969, 0.9607], ["Sr", 0.1457, 0.1152, 0.6437], ["O", 0.9603, 0.912, 0.6684], ["O", 0.6158, 0.8214, 0.7202], ["Sr", 0.8439, 0.7912, 0.8607], ["Hf", 0.6828, 0.6527, 0.9348], ["Sr", 0.325, 0.263, 0.9262], ["Hf", 0.8615, 0.341, 0.695], ["Sr", 0.2723, 0.5936, 0.7986], ["O", 0.333, 0.2688, 0.6733], ["Hf", 0.5153, 0.2184, 0.8695], ["O", 0.1486, 0.1704, 0.7818], ["O", 0.3791, 0.1634, 0.9636], ["O", 0.2304, 0.8975, 0.716], ["Sr", 0.212, 0.8891, 0.8747], ["Sr", 0.2106, 0.3874, 0.6986], ["O", 0.6529, 0.7703, 0.6104], ["Hf", 0.3736, 0.5699, 0.9466], ["O", 0.8396, 0.0618, 0.7559], ["O", 0.1843, 0.0062, 0.9171], ["N", 0.711, 0.6103, 0.6598], ["O", 0.8774, 0.6874, 0.6144], ["Hf", 0.6076, 0.6802, 0.6889], ["O", 0.2939, 0.3779, 0.7449], ["O", 0.343, 0.1774, 0.6143], ["Hf", 0.8094, 0.5082, 0.6416], ["O", 0.9481, 0.9855, 0.6134], ["O", 0.1921, 0.8593, 0.792], ["Sr", 0.0752, 0.2576, 0.8226]]}, "definitions": "The barrier for holes is the channel's valence edge less the insulator's, and that for electrons is the insulator's conduction edge less the channel's. By our own rule, the glass's valence edge passes over one filled level for every 20 anions, which in oxides usually puts it 0.2 to 0.7 eV under the highest, and with nitrogen can put it further. Its conduction edge passes over up to as many empty levels that are spread over fewer than ten atoms.", "run_times": ["r²SCAN and HSE06 on the channel's crystal (4 atoms): 11 s on 16 vCPUs (Intel Xeon).", "melt, quench and vibrations of the glass with PET-MAD, 6 runs (102 atoms): 2,044 to 2,172 s each on 4 vCPUs (AMD EPYC).", "r²SCAN relaxation of the glass in the DFT code, 6 runs (102 atoms): 205 to 390 s each on 16 vCPUs (AMD EPYC, Intel Xeon).", "levels of the glass in the DFT code, once with HSE06 and twice with dielectric-dependent PBE0, 6 runs (102 atoms): 421 to 715 s each on 16 vCPUs (AMD EPYC).", "melt and quench of the insulator on the channel with PET-MAD, 10 runs (283 atoms): 630 to 1,562 s each on 16 vCPUs (AMD EPYC).", "r²SCAN relaxation of the stack in the DFT code, 10 runs (373 atoms): 557 to 1,647 s each on 16 vCPUs (Intel Xeon)."]}